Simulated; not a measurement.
{"what": "Decomposition of Sc(MeCp)3 in the gas", "formula": "ScC18H21", "abbreviations": {"MeCpH": "1-methylcyclopentadiene, C6H8", "MeCp": "methylcyclopentadienyl, C6H7"}, "about": "The first step by which one uncharged molecule falls into two, in the gas, which competes with atomic layer deposition. Routes of several steps, chains of radicals, reactions between molecules and those on surfaces weren't searched, and any of them can be far faster. The molecule is a precursor, a co-reactant or a possible by-product of a cycle that deposits a conductor, and may never have been made. Formulas show which atoms are joined, and no multiple bonds.", "method": {"program": "The DFT code, in Gaussian basis sets, with all electrons and scalar relativity (X2C), but for the values that are marked as in plane waves.", "search": "The learned potential OrbMol-v2 searched each species' shapes, conformers and spins. It also ranked the breaking of every bond outside a ring, and the usual eliminations, in which an atom or group moves through a ring of up to six to another that then leaves. It sought the saddles of up to six with low products. DFT followed the loss of each ligand from a metal, and what the potential found likeliest of the rest. Retro-ene steps, those that break two bonds of a ring, and most within one alkyl group weren't searched.", "structures": "The lowest few forms of each low spin, and the saddles, were relaxed in PBE0-D3(BJ), which also gave the harmonic vibrations. That used x2c-TZVPPall on C and H, and the energies' basis on other atoms.", "energies": "Single points on those structures, each with a search for lower electronic states, in x2c-TZVPPall (quadruple zeta from K on) with added diffuse functions, and with no counterpoise correction. Open shells are unrestricted, and so is a singlet where that lowers it. Each species has the spin that is lowest in ωB97M-V, which is the main method, and a saddle has the molecule's. ωB97M(2) is a double hybrid, which can fail badly for a partly filled d shell.", "CCSD(T)": "On restricted Hartree–Fock orbitals, in x2c-TZVPPall, plus MP2's change on going to x2c-QZVPPall with added diffuse functions. Hf to Hg instead have cc-pwCVTZ-PP and cc-pwCVQZ-PP, with core potentials. The valence is correlated, with any shells just under it. It isn't extrapolated to a complete basis.", "plane_waves": "Four functionals that are used on metals' surfaces are shown for comparison, and enter no rate. They are PAW single points on the same structures and spins, with 10 Å or more between periodic images, and cutoffs centred on 510 or 570 eV. RPBE has no dispersion, and optB88-vdW is close kin to rev-vdW-DF2, so their agreement shows little.", "thermal_terms": "An ideal gas of rigid rotors with unscaled harmonic vibrations, in one conformer. The entropy of modes under about 100 cm⁻¹ is damped by Grimme's formula. All the methods share these terms, and the spin–orbit shift.", "charges_and_bond_orders": "Intrinsic charges come from the DFT code's own form of intrinsic atomic orbitals, and bond orders are Wiberg–Mayer indices in similar orbitals.", "rates": "A channel with a saddle has transition-state theory's rate, with no tunnelling. One without is a rough ceiling, as no path was calculated: the equilibrium constant, times the rate at which its products would rejoin at every collision of hard spheres 5 Å across. That ceiling and kT/h cap every channel. A barrier to rejoining, a change of spin or the need to line up can make the real rate lower by powers of ten. Each is then slowed to 100 Pa of N2 by Lindemann and Hinshelwood's formula, with strong collisions and harmonic states. They're forward rates alone, and an error of 10 kJ/mol changes one 8-fold at 300 °C. The shared entropies' error can be tenfold too, and isn't in the spread."}, "check_against_measurements": "On 30 measured transition metals' bond enthalpies (nearly all to F, Cl or methyl, and none of them to Zr or Hf), ωB97M-V is off by a mean of 18 kJ/mol (4.8%), and passes the marks that were set beforehand. A check on 9 measured activation energies (of β-hydride elimination from alkyls of B, Al and Ga, and of the decay of SiH4, Si2H6 and GeH4) missed its marks, as only 5 gave a saddle in PBE0. With ωB97M-V added for such saddles, 9 of the same cases give one, and ωB97M-V is off by a mean of 10 kJ/mol (6.3%), and most on Si2H6, whose saddle lies under its products. Its changes between like molecules are 83% off, and too few are clear for a verdict. Those had too few cases like this molecule's fastest channel to check it. Against 5 measured rates of silanes' and aluminium alkyls' eliminations at high pressure, the rates were off by a mean factor of 18.1 in ωB97M-V, 19.8 in PBE0-D3(BJ) and 86.0 in r²SCAN-D4. As free-energy barriers, in ωB97M-V, 8 differences between them of over 0.2 eV (0.68 on average) were 29% off, and 100% had the right sign. So ωB97M-V missed our pass mark (tenfold, with differences under 50% off and 85% right in sign). No transition metal's rate was checked, nor the slowing at low pressure.", "searched": {"starts_of_the_molecule": 36, "channels_ranked_by_the_learned_potential": 23, "saddles_sought": 4, "saddles_that_it_found": 4}, "doubts": ["The total lacks Sc(MeCp)3 → ScH(MeCp)2 + cyclo[C(CH2)CHCHCHCH], which has no rate but may be faster."], "channels": [{"reaction": "Sc(MeCp)3 → Sc(MeCp)2 + MeCp", "how": "a ligand leaves the metal", "products_less_the_molecule": {"enthalpy_at_298_K_kJ_per_mol": {"ωB97M-V": 290.4, "PBE0-D3(BJ)": 280.1, "r²SCAN-D4": 279.4, "ωB97M(2)": 313.2, "CCSD(T)": 312.4}, "agreement": "They agree on its sign, and span 34 kJ/mol, or 12% of ωB97M-V's.", "the_same_in_plane_waves": {"rev-vdW-DF2": 283.1, "r²SCAN+rVV10": 284.9, "optB88-vdW": 285.9, "RPBE": 196.6}, "PBE0-D3(BJ)_entropy_at_298_K_and_1_bar_J_per_mol_K": 211}, "ceiling_on_the_forward_rate_at_300_°C": {"log10_per_s_in_100_Pa_of_N2": {"ωB97M-V": -5.7, "PBE0-D3(BJ)": -4.7, "r²SCAN-D4": -4.7, "ωB97M(2)": -7.8, "CCSD(T)": -7.7}, "in_ωB97M-V": {"at_high_pressure": {"log10_per_s": -5.7, "Arrhenius_energy_kJ_per_mol": 289, "log10_of_the_prefactor_per_s": 20.7}, "log10_of_the_share_of_10_Pa_of_this_reactant_that_this_step_alone_would_split_at_equilibrium": -5.7}}}, {"reaction": "Sc(MeCp)3 → Sc(cyclo[C(CH2)CHCHCHCH])(MeCp) + MeCpH", "how": "H moves from C to C, in a form in which a ligand has partly or wholly let go of the metal", "products_less_the_molecule": {"enthalpy_at_298_K_kJ_per_mol": {"ωB97M-V": 202.5, "PBE0-D3(BJ)": 195.5, "r²SCAN-D4": 193.6, "ωB97M(2)": 206.8, "CCSD(T)": 200.3}, "agreement": "They agree on its sign, and span 13 kJ/mol, or 7% of ωB97M-V's.", "the_same_in_plane_waves": {"rev-vdW-DF2": 181.4, "r²SCAN+rVV10": 198.3, "optB88-vdW": 188.6, "RPBE": 112.1}, "PBE0-D3(BJ)_entropy_at_298_K_and_1_bar_J_per_mol_K": 182}, "saddle": {"notes": "It's the lowest of 24 tries with the learned potential, refined in PBE0-D3(BJ). Only the potential's own saddle, which lies close by, was followed downhill to both sides. At the saddle these bonds of the molecule are already open: Sc–C (3.45 Å), Sc–C (3.75 Å). So it may join an isomer of the molecule to a complex of the products. The opening's own barrier wasn't calculated, which makes the rate a ceiling for this route, and another molecule's saddle may be of another kind. In ωB97M-V's enthalpy it lies below the separate products.", "over_the_molecule": {"enthalpy_at_298_K_kJ_per_mol": {"ωB97M-V": 187.7, "PBE0-D3(BJ)": 159.7, "r²SCAN-D4": 147.5, "ωB97M(2)": 180.0, "CCSD(T)": 173.3}, "agreement": "They agree on its sign, and span 40 kJ/mol, or 21% of ωB97M-V's.", "the_same_in_plane_waves": {"rev-vdW-DF2": 136.3, "r²SCAN+rVV10": 148.0, "optB88-vdW": 141.6, "RPBE": 147.7}, "PBE0-D3(BJ)_entropy_at_298_K_and_1_bar_J_per_mol_K": -28}, "in_PBE0-D3(BJ)": {"imaginary_wavenumber_cm⁻¹": 1090, "breaking": [{"bond": "C–H", "length_Å": 1.623, "PBE0_order": 0.3}, {"bond": "Sc–C", "length_Å": 2.607, "PBE0_order": 0.15}], "forming": [{"bond": "C–H", "length_Å": 1.354, "PBE0_order": 0.49}], "atoms_Å": "Sc 0.000 0.000 0.000; C -3.361 -2.494 -1.446; H -4.390 -2.124 -1.443; H -3.333 -3.410 -2.035; H -3.117 -2.748 -0.408; C -2.417 -1.478 -1.976; C -2.216 -0.164 -1.363; H -3.102 0.423 -1.119; C -1.195 0.488 -2.193; H -0.938 1.537 -2.159; C -0.789 -0.406 -3.153; H -0.028 -0.223 -3.900; C -1.541 -1.612 -3.017; H -1.409 -2.503 -3.615; C -1.964 0.013 1.524; H -1.979 -0.385 -0.049; H -1.824 -0.714 2.319; H -3.020 0.212 1.347; C -1.091 1.174 1.562; C 0.240 1.101 2.064; H 0.557 0.462 2.873; C 1.070 1.927 1.279; H 2.129 2.081 1.417; C 0.269 2.550 0.308; H 0.613 3.266 -0.424; C -1.057 2.110 0.486; H -1.904 2.384 -0.126; C -0.018 -2.793 2.204; H -1.056 -3.046 1.985; H 0.490 -3.714 2.504; H -0.009 -2.124 3.067; C 0.655 -2.184 1.021; C 1.793 -1.351 1.041; H 2.284 -0.983 1.929; C 2.183 -1.083 -0.288; H 3.024 -0.477 -0.593; C 1.291 -1.763 -1.140; H 1.319 -1.766 -2.217; C 0.344 -2.428 -0.337; H -0.474 -3.033 -0.694"}}, "ceiling_on_the_forward_rate_at_300_°C": {"log10_per_s_in_100_Pa_of_N2": {"ωB97M-V": -5.3, "PBE0-D3(BJ)": -2.8, "r²SCAN-D4": -1.6, "ωB97M(2)": -4.6, "CCSD(T)": -4.0}, "in_ωB97M-V": {"at_high_pressure": {"log10_per_s": -5.3, "Arrhenius_energy_kJ_per_mol": 196, "log10_of_the_prefactor_per_s": 12.5}, "log10_of_the_share_of_10_Pa_of_this_reactant_that_this_step_alone_would_split_at_equilibrium": -2.3}}}, {"reaction": "Sc(MeCp)3 → Sc(cyclo[C(CH2)CHCHCHCH])(MeCp) + cyclo[C(CH3)CHCH2CHCH]", "how": "H moves from C to C, in a form in which a ligand has partly or wholly let go of the metal", "products_less_the_molecule": {"enthalpy_at_298_K_kJ_per_mol": {"ωB97M-V": 201.3, "PBE0-D3(BJ)": 194.4, "r²SCAN-D4": 192.6, "ωB97M(2)": 205.6, "CCSD(T)": 199.2}, "agreement": "They agree on its sign, and span 13 kJ/mol, or 6% of ωB97M-V's.", "the_same_in_plane_waves": {"rev-vdW-DF2": 180.5, "r²SCAN+rVV10": 197.4, "optB88-vdW": 187.8, "RPBE": 111.1}, "PBE0-D3(BJ)_entropy_at_298_K_and_1_bar_J_per_mol_K": 182}, "saddle": {"notes": "It's the lowest of 24 tries with the learned potential, refined in PBE0-D3(BJ). Only the potential's own saddle, which lies close by, was followed downhill to both sides. At the saddle these bonds of the molecule are already open: Sc–C (3.43 Å), Sc–C (3.67 Å), Sc–C (4.02 Å). So it may join an isomer of the molecule to a complex of the products. The opening's own barrier wasn't calculated, which makes the rate a ceiling for this route, and another molecule's saddle may be of another kind. In ωB97M-V's enthalpy it lies below the separate products.", "over_the_molecule": {"enthalpy_at_298_K_kJ_per_mol": {"ωB97M-V": 191.8, "PBE0-D3(BJ)": 161.3, "r²SCAN-D4": 150.0, "ωB97M(2)": 183.3, "CCSD(T)": 176.4}, "agreement": "They agree on its sign, and span 42 kJ/mol, or 22% of ωB97M-V's.", "the_same_in_plane_waves": {"rev-vdW-DF2": 138.0, "r²SCAN+rVV10": 150.7, "optB88-vdW": 144.0, "RPBE": 143.8}, "PBE0-D3(BJ)_entropy_at_298_K_and_1_bar_J_per_mol_K": -23}, "in_PBE0-D3(BJ)": {"imaginary_wavenumber_cm⁻¹": 1141, "breaking": [{"bond": "C–H", "length_Å": 1.616, "PBE0_order": 0.3}, {"bond": "Sc–C", "length_Å": 2.623, "PBE0_order": 0.14}], "forming": [{"bond": "C–H", "length_Å": 1.371, "PBE0_order": 0.48}], "atoms_Å": "Sc 0.000 0.000 0.000; C 0.488 1.981 -1.386; H 1.402 1.821 -1.954; H 0.292 3.039 -1.222; H 0.477 1.959 0.229; C -0.656 1.173 -1.773; C -0.516 -0.146 -2.293; H 0.286 -0.477 -2.934; C -1.550 -0.952 -1.774; H -1.714 -1.997 -1.994; C -2.360 -0.145 -0.957; H -3.246 -0.470 -0.431; C -1.834 1.159 -0.966; H -2.182 1.992 -0.375; C -3.097 0.744 2.931; H -3.898 0.634 2.195; H -2.788 -0.256 3.240; H -3.531 1.250 3.797; C -1.954 1.516 2.376; C -0.672 1.058 2.175; H -0.282 0.140 2.595; C 0.134 2.114 1.547; H 1.154 2.269 1.896; C -0.769 3.254 1.500; H -0.504 4.223 1.100; C -2.001 2.884 1.957; H -2.885 3.507 1.976; C 0.349 -2.512 2.483; H -0.632 -2.887 2.187; H 0.930 -3.368 2.836; H 0.214 -1.846 3.337; C 1.050 -1.831 1.352; C 1.900 -0.706 1.442; H 2.118 -0.157 2.347; C 2.424 -0.431 0.162; H 3.106 0.367 -0.088; C 1.893 -1.382 -0.729; H 2.110 -1.453 -1.783; C 1.041 -2.238 0.002; H 0.488 -3.075 -0.396"}}, "ceiling_on_the_forward_rate_at_300_°C": {"log10_per_s_in_100_Pa_of_N2": {"ωB97M-V": -5.5, "PBE0-D3(BJ)": -2.7, "r²SCAN-D4": -1.7, "ωB97M(2)": -4.7, "CCSD(T)": -4.1}, "in_ωB97M-V": {"at_high_pressure": {"log10_per_s": -5.5, "Arrhenius_energy_kJ_per_mol": 198, "log10_of_the_prefactor_per_s": 12.5}, "log10_of_the_share_of_10_Pa_of_this_reactant_that_this_step_alone_would_split_at_equilibrium": -2.3}}}, {"reaction": "Sc(MeCp)3 → ScH(MeCp)2 + cyclo[C(CH2)CHCHCHCH]", "how": "an elimination", "products_less_the_molecule": {"enthalpy_at_298_K_kJ_per_mol": {"ωB97M-V": 227.3, "PBE0-D3(BJ)": 233.2, "r²SCAN-D4": 229.4, "ωB97M(2)": 234.5, "CCSD(T)": 224.2}, "agreement": "They agree on its sign, and span 10 kJ/mol, or 5% of ωB97M-V's.", "the_same_in_plane_waves": {"rev-vdW-DF2": 213.9, "r²SCAN+rVV10": 235.1, "optB88-vdW": 214.6, "RPBE": 142.2}, "PBE0-D3(BJ)_entropy_at_298_K_and_1_bar_J_per_mol_K": 189}, "saddle": "The learned potential found a saddle, but neither PBE0-D3(BJ) nor ωB97M-V gave one from it that joins these. It has no rate."}], "these_channels_together": {"conditions": "10 Pa of the vapour in 100 Pa of N2. In ωB97M-V at 300 °C the fastest is Sc(MeCp)3 → Sc(cyclo[C(CH2)CHCHCHCH])(MeCp) + MeCpH, which has only a ceiling. It's for single molecules, with no oligomer counted.", "fastest_of_them_at_300_°C": {"ωB97M-V": "Sc(MeCp)3 → Sc(cyclo[C(CH2)CHCHCHCH])(MeCp) + MeCpH", "PBE0-D3(BJ)": "Sc(MeCp)3 → Sc(cyclo[C(CH2)CHCHCHCH])(MeCp) + cyclo[C(CH3)CHCH2CHCH]", "r²SCAN-D4": "Sc(MeCp)3 → Sc(cyclo[C(CH2)CHCHCHCH])(MeCp) + MeCpH", "ωB97M(2)": "Sc(MeCp)3 → Sc(cyclo[C(CH2)CHCHCHCH])(MeCp) + MeCpH", "CCSD(T)": "Sc(MeCp)3 → Sc(cyclo[C(CH2)CHCHCHCH])(MeCp) + MeCpH"}, "log10_of_the_ceiling_on_the_forward_rate_per_s": {"100 °C": {"ωB97M-V": -14.6, "PBE0-D3(BJ)": -10.6, "r²SCAN-D4": -8.9, "ωB97M(2)": -13.5, "CCSD(T)": -12.6}, "200 °C": {"ωB97M-V": -8.9, "PBE0-D3(BJ)": -5.7, "r²SCAN-D4": -4.4, "ωB97M(2)": -8.0, "CCSD(T)": -7.2}, "300 °C": {"ωB97M-V": -5.0, "PBE0-D3(BJ)": -2.4, "r²SCAN-D4": -1.4, "ωB97M(2)": -4.4, "CCSD(T)": -3.7}, "400 °C": {"ωB97M-V": -1.7, "PBE0-D3(BJ)": -0.1, "r²SCAN-D4": 0.8, "ωB97M(2)": -1.8, "CCSD(T)": -1.3}}, "spread_across_methods_in_powers_of_ten": {"100 °C": 5.7, "200 °C": 4.5, "300 °C": 3.6, "400 °C": 2.6}, "°C_at_which_the_ceiling_on_the_forward_rate_reaches_0.01_per_s": {"ωB97M-V": 390, "PBE0-D3(BJ)": 315, "r²SCAN-D4": 275, "ωB97M(2)": 390, "CCSD(T)": 365}, "°C_at_which_Sc(MeCp)3 → Sc(cyclo[C(CH2)CHCHCHCH])(MeCp) + MeCpH_alone_would_split_1%_of_10_Pa_of_its_reactant_at_equilibrium": {"ωB97M-V": 320, "PBE0-D3(BJ)": 300, "r²SCAN-D4": 295, "ωB97M(2)": 335, "CCSD(T)": 315}}, "species": [{"species": "Sc(MeCp)3", "spin_in_ωB97M-V": "singlet", "in_PBE0-D3(BJ)": {"ligands": [{"ligand": "MeCp", "count": 3, "distances_Å": {"Sc–C": [2.496, 2.507, 2.56, 2.594, 2.647]}, "summed_bond_order": 0.95, "intrinsic_charge_e": -0.44}], "centre's_charge_e": {"intrinsic": 1.32, "Bader": 1.82}, "dipole_moment_D": 0.27, "highest_filled_level_eV": -5.18, "orbital_gap_eV": 3.86, "zero_point_energy_kJ_per_mol": 880.9, "entropy_at_298_K_J_per_mol_K": 585, "atoms_Å": "Sc 0.000 0.000 0.000; C -2.869 -1.987 -0.938; H -3.714 -2.127 -1.618; H -2.355 -2.946 -0.860; H -3.282 -1.746 0.044; C -1.961 -0.911 -1.433; C -2.132 0.478 -1.228; H -2.937 0.924 -0.666; C -1.111 1.162 -1.910; H -0.976 2.231 -1.956; C -0.294 0.196 -2.536; H 0.578 0.398 -3.141; C -0.843 -1.069 -2.269; H -0.440 -2.014 -2.598; C -2.617 0.752 2.376; H -3.400 0.829 1.621; H -2.559 -0.291 2.696; H -2.944 1.336 3.242; C -1.304 1.245 1.866; C -0.029 0.866 2.349; H 0.148 0.146 3.133; C 0.948 1.605 1.659; H 2.013 1.561 1.813; C 0.282 2.440 0.737; H 0.752 3.135 0.057; C -1.098 2.241 0.896; H -1.873 2.727 0.325; C 3.610 -0.094 -0.228; H 3.760 0.709 0.496; H 4.522 -0.697 -0.235; H 3.516 0.359 -1.217; C 2.422 -0.931 0.110; C 1.662 -1.701 -0.802; H 1.835 -1.749 -1.865; C 0.676 -2.400 -0.083; H -0.047 -3.088 -0.490; C 0.816 -2.060 1.279; H 0.211 -2.434 2.092; C 1.911 -1.188 1.394; H 2.265 -0.738 2.307"}}, {"species": "Sc(MeCp)2", "spin_in_ωB97M-V": "doublet", "spins_relaxed_in_DFT": ["doublet"], "in_PBE0-D3(BJ)": {"ligands": [{"ligand": "MeCp", "count": 2, "distances_Å": {"Sc–C": [2.391, 2.405, 2.43, 2.453, 2.485]}, "summed_bond_order": 1.07, "intrinsic_charge_e": -0.57}], "centre's_charge_e": {"intrinsic": 1.13, "Bader": 1.52}, "atoms_Å": "Sc 0.000 0.000 0.000; C -0.158 -1.079 3.360; H 0.856 -0.744 3.584; H -0.103 -2.116 3.025; H -0.720 -1.069 4.298; C -0.810 -0.203 2.341; C -0.519 1.157 2.100; H 0.241 1.732 2.611; C -1.385 1.639 1.088; H -1.430 2.653 0.721; C -2.220 0.562 0.691; H -3.025 0.610 -0.027; C -1.853 -0.574 1.463; H -2.316 -1.550 1.419; C 2.656 -2.138 0.926; H 1.954 -2.935 1.177; H 2.853 -1.565 1.834; H 3.596 -2.612 0.630; C 2.132 -1.269 -0.169; C 2.419 0.100 -0.360; H 3.044 0.702 0.285; C 1.765 0.547 -1.535; H 1.835 1.535 -1.965; C 1.055 -0.558 -2.075; H 0.491 -0.566 -2.996; C 1.281 -1.672 -1.222; H 0.896 -2.672 -1.365"}}, {"species": "MeCp", "spin_in_ωB97M-V": "doublet", "in_PBE0-D3(BJ)": {"bond_lengths_Å": {"C–H": [1.08, 1.09], "C–C": [1.35, 1.38, 1.41, 1.45, 1.46, 1.48]}, "atoms_Å": "C 0.000 0.000 0.000; H 0.446 0.921 -0.373; H -1.075 0.029 -0.204; H 0.399 -0.838 -0.580; C 0.255 -0.192 1.443; C 0.974 0.672 2.300; H 1.438 1.600 2.006; C 0.967 0.113 3.557; H 1.430 0.522 4.445; C 0.223 -1.146 3.503; H 0.053 -1.803 4.343; C -0.203 -1.323 2.229; H -0.781 -2.150 1.843"}}, {"species": "ScH(MeCp)2", "spin_in_ωB97M-V": "singlet", "in_PBE0-D3(BJ)": {"ligands": [{"ligand": "MeCp", "count": 2, "distances_Å": {"Sc–C": [2.446, 2.447, 2.447, 2.448, 2.458]}, "summed_bond_order": 1.04, "intrinsic_charge_e": -0.41}, {"ligand": "H", "count": 1, "distances_Å": {"Sc–H": [1.836]}, "summed_bond_order": 0.75, "intrinsic_charge_e": -0.4}], "centre's_charge_e": {"intrinsic": 1.21, "Bader": 1.79}, "atoms_Å": "Sc 0.000 0.000 0.000; C 0.195 -0.965 3.308; H -0.292 -1.932 3.171; H -0.579 -0.213 3.473; H 0.792 -1.027 4.221; C 1.051 -0.616 2.136; C 1.515 0.676 1.800; H 1.298 1.581 2.344; C 2.294 0.575 0.626; H 2.785 1.394 0.120; C 2.310 -0.775 0.225; H 2.823 -1.180 -0.634; C 1.541 -1.508 1.157; H 1.361 -2.573 1.132; C -3.242 -1.207 0.047; H -3.051 -2.012 0.758; H -3.468 -0.300 0.610; H -4.137 -1.477 -0.520; C -2.079 -0.998 -0.866; C -1.034 -1.914 -1.120; H -0.944 -2.899 -0.684; C -0.140 -1.332 -2.046; H 0.753 -1.791 -2.441; C -0.629 -0.050 -2.363; H -0.170 0.654 -3.043; C -1.820 0.159 -1.633; H -2.427 1.050 -1.643; H -0.968 1.367 0.750"}}, {"species": "cyclo[C(CH2)CHCHCHCH]", "spin_in_ωB97M-V": "singlet", "in_PBE0-D3(BJ)": {"bond_lengths_Å": {"C–H": [1.08], "C–C": [1.34, 1.35, 1.47]}, "atoms_Å": "C 0.000 0.000 0.000; H 0.631 -0.708 0.524; H 0.177 0.136 -1.060; C -0.958 0.679 0.636; C -1.875 1.660 0.051; H -1.878 1.952 -0.988; C -2.681 2.106 1.033; H -3.470 2.838 0.933; C -2.323 1.437 2.288; H -2.811 1.609 3.237; C -1.302 0.590 2.058; H -0.804 -0.052 2.769"}}, {"species": "Sc(cyclo[C(CH2)CHCHCHCH])(MeCp)", "spin_in_ωB97M-V": "singlet", "spins_relaxed_in_DFT": ["singlet", "triplet"], "in_PBE0-D3(BJ)": {"ligands": [{"ligand": "cyclo[C(CH2)CHCHCHCH]", "count": 1, "distances_Å": {"Sc–C": [2.181, 2.328, 2.33, 2.337, 2.524, 2.529]}, "summed_bond_order": 1.89, "intrinsic_charge_e": -0.74}, {"ligand": "MeCp", "count": 1, "distances_Å": {"Sc–C": [2.435, 2.445, 2.447, 2.457, 2.47]}, "summed_bond_order": 1.0, "intrinsic_charge_e": -0.45}], "centre's_charge_e": {"intrinsic": 1.19, "Bader": 1.71}, "atoms_Å": "Sc 0.000 0.000 0.000; C 0.264 1.537 -1.731; H 1.046 1.355 -2.464; H -0.634 1.974 -2.164; C 0.673 2.028 -0.436; C 1.810 1.461 0.230; H 2.709 1.129 -0.272; C 1.506 1.262 1.591; H 2.167 0.852 2.340; C 0.202 1.736 1.821; H -0.298 1.764 2.779; C -0.300 2.230 0.598; H -1.303 2.601 0.428; C 2.207 -1.917 -1.896; H 2.011 -1.233 -2.723; H 3.094 -1.565 -1.367; H 2.449 -2.893 -2.326; C 1.032 -2.018 -0.981; C 1.072 -2.170 0.423; H 1.970 -2.210 1.022; C -0.251 -2.258 0.908; H -0.542 -2.390 1.939; C -1.118 -2.153 -0.201; H -2.199 -2.197 -0.169; C -0.328 -2.002 -1.364; H -0.692 -1.900 -2.375"}}, {"species": "MeCpH", "spin_in_ωB97M-V": "singlet", "in_PBE0-D3(BJ)": {"bond_lengths_Å": {"C–H": [1.08, 1.09, 1.1], "C–C": [1.34, 1.46, 1.49, 1.5]}, "atoms_Å": "C 0.000 0.000 0.000; H 0.407 -0.996 0.198; H -0.278 0.047 -1.053; H -0.915 0.088 0.594; C 0.977 1.064 0.345; C 1.505 2.003 -0.460; H 1.287 2.122 -1.514; C 2.424 2.844 0.300; H 2.981 3.674 -0.113; C 2.461 2.423 1.573; H 3.047 2.842 2.378; C 1.544 1.253 1.719; H 0.756 1.437 2.459; H 2.074 0.356 2.063"}}, {"species": "cyclo[C(CH3)CHCH2CHCH]", "spin_in_ωB97M-V": "singlet", "in_PBE0-D3(BJ)": {"bond_lengths_Å": {"C–H": [1.08, 1.09, 1.1], "C–C": [1.34, 1.47, 1.49]}, "atoms_Å": "C 0.000 0.000 0.000; H -0.160 -0.681 -0.841; H -0.927 0.545 0.177; H 0.763 0.718 -0.315; C 0.433 -0.742 1.215; C 1.644 -1.565 1.279; H 2.327 -1.705 0.451; C 1.762 -2.102 2.502; H 2.552 -2.753 2.850; C 0.610 -1.657 3.341; H 0.944 -1.113 4.233; H 0.024 -2.508 3.710; C -0.174 -0.792 2.413; H -1.092 -0.288 2.683"}}], "relaxed_again_in_plane_waves": {"method": "From the same search, relaxed in rev-vdW-DF2 with the spin held, and with vibrations by finite differences. Its entropy is harmonic, at 1 bar, with softer modes raised to 50 cm⁻¹.", "species": [{"species": "Sc(MeCp)3", "in_rev-vdW-DF2": {"spin": "singlet", "entropy_at_298_K_J_per_mol_K": 613, "wavenumbers_cm⁻¹_(imaginary_as_negative)": "49 49 69 82 82 84 104 118 119 136 147 163 190 215 232 245 297 303 311 315 322 326 327 332 598 598 600 604 607 608 624 626 627 745 757 760 764 765 768 828 831 833 843 843 843 863 866 869 925 928 929 962 963 964 1011 1011 1011 1032 1032 1033 1043 1050 1050 1058 1058 1063 1225 1225 1232 1242 1242 1244 1350 1353 1358 1365 1366 1367 1380 1383 1385 1406 1409 1410 1432 1433 1435 1454 1455 1456 1485 1487 1488 2930 2930 2931 2978 2979 2980 3005 3007 3007 3113 3114 3115 3131 3132 3133 3133 3135 3137 3151 3152 3154"}}]}, "run_times": ["search over shapes, conformers and spins, with the learned potential OrbMol-v2, 4 runs (26 to 40 atoms): 155 to 433 s each on 16 vCPUs (AMD EPYC, Intel Xeon).", "rev-vdW-DF2 relaxations and vibrations in plane waves, in the DFT code (40 atoms): 2,920 s on 16 vCPUs (AMD EPYC).", "single points in four functionals in plane waves, in the DFT code, 7 runs (26 to 40 atoms): 93 to 206 s each on 16 vCPUs (AMD EPYC).", "PBE0-D3(BJ) relaxations and vibrations, in the DFT code, 4 runs (26 to 40 atoms): 402 to 1,111 s each on 16 vCPUs (AMD EPYC).", "single points in four functionals, with PBE0's charges and bond orders, in the DFT code, 6 runs (26 to 40 atoms): 134 to 412 s each on 16 vCPUs (AMD EPYC).", "survey of the ways to fall apart, with the learned potential OrbMol-v2 (40 atoms): 135 s on 16 vCPUs (AMD EPYC).", "CCSD(T) in a triple-zeta basis, and MP2 in a quadruple-zeta one, in the DFT code, 6 runs (26 to 40 atoms): 46 to 369 s each on one H200.", "search over shapes, conformers and spins, with the learned potential OrbMol-v2, 4 runs (12 to 14 atoms): 15 to 40 s each on 4 vCPUs (AMD EPYC).", "PBE0-D3(BJ) relaxations and vibrations, in the DFT code, 4 runs (12 to 14 atoms): 27 to 66 s each on 4 vCPUs (AMD EPYC).", "single points in four functionals, with PBE0's charges and bond orders, in the DFT code, 4 runs (12 to 14 atoms): 48 to 66 s each on 4 vCPUs (AMD EPYC).", "CCSD(T) in a triple-zeta basis, and MP2 in a quadruple-zeta one, in the DFT code, 4 runs (12 to 14 atoms): 19 to 173 s each on 16 vCPUs (AMD EPYC).", "single points in four functionals in plane waves, in the DFT code, 4 runs (12 to 14 atoms): 88 to 141 s each on 8 vCPUs (AMD EPYC).", "search for a saddle point, with the learned potential OrbMol-v2, 4 runs (40 atoms): 887 to 1,230 s each on 16 vCPUs (AMD EPYC).", "PBE0-D3(BJ) saddle search and vibrations, in the DFT code, 3 runs (40 atoms): 399 to 2,798 s each on 16 vCPUs (AMD EPYC).", "ωB97M-V saddle search, relaxations and vibrations, in the DFT code (40 atoms): 68 s on one H200."]}